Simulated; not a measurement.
{"formula": "Na5CuO2(OH)2", "space_group": "Pnma", "property": "effective masses", "method": {"name": "r²SCAN without spin–orbit coupling or phonons, as the bare bands' conductivity masses, averaged over each edge's carriers at 300 K", "program": "The DFT code and BoltzTraP2 26.3.1", "known_error": "We have no test on bands as narrow as its holes', whose masses depend strongly on the functional, and whose real carriers often hop as small polarons, while in our tests the electrons' masses of 12 semiconductors were 8% off HSE06's."}, "notes": ["A carrier's mass is the harmonic mean over directions.", "The distance to the next band is the least at one k-point, among the states within 0.1 eV of the edge.", "A density-of-states mass gives the effective density of states at 300 K, and can lie under the conductivity mass where a band isn't parabolic.", "Values are capped at 50 mₑ. A heavier mass is only rough, and the interpolation's noise can make it far too light.", "The remaining notes are on the crystal's structure and ground state.", "r²SCAN puts Cu's and Ag's filled d levels too high, so such a compound's gap is typically 0.8 to 1.5 eV too narrow, and can close."], "values": {"electron_mass_mₑ": 0.86, "electron_masses_by_direction_mₑ": {"along c": 0.76, "along a": 0.88, "along b": 0.98}, "electron_density_of_states_mass_mₑ": 0.86, "effective_density_of_conduction_states_at_300_K_per_cm3": 2e+19, "conduction_bottom_at": "Γ", "distance_to_the_next_conduction_band_eV": 0.53, "hole_mass_mₑ": 30, "hole_masses_by_direction_mₑ": {"along b": 13, "along a": "over 50", "along c": "over 50"}, "hole_density_of_states_mass_mₑ": 24, "effective_density_of_valence_states_at_300_K_per_cm3": 3e+21, "valence_top_at": "Γ", "distance_to_the_next_valence_band_eV": 0.0}, "structure": {"cell": {"a": 5.992, "b": 8.779, "c": 11.879}, "sites": [["Na", "4c", 0.0557, 0.25, 0.0424], ["Na", "4c", 0.4159, 0.25, 0.2295], ["Na", "4c", 0.4243, 0.25, 0.7033], ["Na", "8d", 0.2456, 0.0051, 0.3601], ["Cu", "4c", 0.0023, 0.25, 0.5244], ["O", "4c", 0.195, 0.25, 0.411], ["O", "4c", 0.2701, 0.25, 0.8786], ["O", "8d", 0.133, 0.0473, 0.1728], ["H", "8d", 0.2423, 0.0054, 0.1216]], "relaxed_in": "r²SCAN", "starting_structure": "a measured one from the Crystallography Open Database"}, "ground_state": {"method": "r²SCAN", "program": "dft", "energy_above_hull_meV_per_atom": 0, "magnetic_order": "none"}, "notes_on_the_results": {"notes": ["Holes, whose edge lies at Γ: 12.7 mₑ along b, 59 along a and 240 along c, with a harmonic mean of 30.1. Their density-of-states mass, with all bands and valleys, is 24.1 mₑ. At the edge's own wavevector, the next band lies 0.01 eV lower. Among the states within 0.1 eV of the edge, that vertical distance falls to zero."]}, "run_times": {"this_property": ["r²SCAN single point with band energies, 6 runs (48 atoms, 16 k-points): from 16 s (bands at 26 k-points) to 2.3 min (bands at 320 k-points) on 16 vCPUs (AMD EPYC), summing to 5.7 min.", "r²SCAN single point with band energies (48 atoms, 16 k-points, bands at 1 k-point): 30 s on 4 vCPUs (AMD EPYC).", "BoltzTraP2, band interpolation and Boltzmann transport (48 atoms, 10 bands, 324 irreducible k-points): 11 s on 4 vCPUs (AMD EPYC).", "Together these used 93 vCPU-minutes."]}}